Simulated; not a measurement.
{"property": "hyperfine couplings of a paramagnetic defect, as ESR and ENDOR would see them", "host": "4H-SiC", "formula": "SiC", "defect": "Ag on a site of Si", "symbol": "Ag_Si", "charge": -1, "spin_S": "1", "lies_on": "the hexagonal site of Si", "method": "Every coupling is calculated by DFT, and not measured, in the plane-wave PAW program VASP 6.6.1 (a patched build), with the tensors as in Szász, Hornos, Marsman and Gali (Phys. Rev. B 88, 075202). Each is under its method's name: the screened hybrid HSE06; DD-PBE0, an unscreened hybrid with a share of 1/ε∞ = 0.151 of exact exchange (with ε∞ from r²SCAN in our DFT code); the meta-GGA r²SCAN; or the GGA PBEsol. With less exact exchange a trapped carrier tends to spread further. The cell has 160 sites, on r²SCAN's lattice from our DFT code, with the Γ point alone, a cutoff of 400 eV and the PAW files Ag_sv_GW, C and Si_GW. The starting structure and the spin came from an earlier search over sites, shapes and spins, in r²SCAN and HSE06 in our DFT code. HSE06 relaxed it at that spin, aiming at forces under 0.05 eV/Å. Each method was then made self-consistent at that one structure and spin, from HSE06's orbitals. To show the one k-point's error, which is probably smaller in the hybrids, PBEsol was also run on a 2×2×2 Monkhorst–Pack mesh. The contact term includes VASP's perturbative term for the core's polarisation at Ag and C, which VASP finds with a GGA's potential in every method. It leaves out the frozen core's polarisation at Si. No zero-field splitting is given, since this method can't give one for spins on heavier atoms or on separate anions. The calculation is scalar-relativistic, with no spin–orbit coupling, and so has no g shift and no orbital term. It has no vibrations either. Nuclear spins, moments and abundances are from EasySpin's table, after Stone (IAEA INDC(NDS)-0658 and 0650).", "lab_check": "For transition-metal guests' own nuclei, the method missed its check against 28 measured couplings: HSE06's median error in a coupling's size was 39%, with 8 within 30%. DD-PBE0's was 39%, r²SCAN's 51% and PBEsol's 48%. Even the 16 d³ and d⁵ ions of V to Fe, which have little orbital moment, were all too small in size in HSE06, by 30 to 57%. The 5 d⁷ and d⁸ ions of Co, Ni and Cu, whose orbital term is left out, were all too large, by 15 to 216%. For nuclei other than transition-metal guests' own, the method passed its check against 73 measured couplings of 45 centres: HSE06's median error in a coupling's size was 7%, with 65 within 30%. DD-PBE0's was 7%, r²SCAN's 10% and PBEsol's 19%. HSE06's median error in 16 measured quadrupole couplings' sizes was 8%, and 58 of 71 centres had the point group of their source's model. Signs weren't checked, and many of the measured values were read from abstracts or from others' tables. Another 8 measured centres have no finished calculation.", "known_error": "In tests in HSE06 on a few centres, the largest coupling of the atom with the most spin changed by up to 7% in a cell twice as large (5 centres, in SiC, AlN, Si₃N₄ and HfO₂), by up to 3% with a higher cutoff and finer grids (9 centres), and by under 1% when relaxed further (10). In the first two of those tests, weaker couplings changed by up to 11% and 6%. All of those were at the Γ point. For five more centres in smaller cells of InGaZnO₄, In₂O₃ and ZnO, three of them at a mean-value point, the higher cutoff and finer grids changed none by over 4%. In narrower gaps the spin reaches further, and the errors are larger: for Se⁺ in Si, in PBEsol, 512 sites on a mesh changed the nearest Si's coupling by about 20%, and a weaker one by over a factor of two. Each PAW file was tested on a few small radicals or free ions, against all-electron X2C in PySCF in the same functional, with the coupling's operator by our own code. Each isotope below has VASP's error in a for the worst test with s-like spin, and for the worst with pure p or d spin, whose a comes from polarisation alone, where there was such a test. Those errors are percentages of the all-electron HSE06 value, and a positive one lies on the side away from zero. With p or d spin, much of r²SCAN's and PBEsol's difference from HSE06 in a is this error in the core's treatment, so b and the atoms' spins compare the functionals more fairly. The field gradients weren't tested in that way. Quadrupole couplings of B, Zn, Ga, Ge and In may be somewhat off. Searching 47 defects again, with three times the random moves, found a state that was over 0.1 eV lower at 5 of their 154 stable charges (3%), all in oxides.", "definitions": "Couplings are for H = S·A·I, with the state's whole spin S, and include the sign of the isotope's magnetic moment. The isotropic part a is the contact term. The axial part b is half of the dipolar principal value of largest size, so an axial tensor has a + 2b along its axis and a − b across it. At g = 2, 28.0 MHz splits a line by 1 mT. Vzz is the electric field gradient's principal value of largest size, and η is |Vxx − Vyy|/|Vzz|. In the methods other than HSE06, b and Vzz are from the principal values whose axes lie nearest to HSE06's. An atom's spin is the net spin, in electrons, of all the space that is nearer to it than to any other atom, so a vacancy's is shared among its neighbours. The parts by angular momentum are those within its PAW sphere, which misses much of a diffuse orbital and can take in some of a neighbour's. Places are in Å from the defect's middle. They and the axes are in the Cartesian frame of the primitive cell below. A small v is a vacancy.", "notes": ["Another state, with Sz = 0, was relaxed too, and in HSE06 lies 0.09 eV above this one. That one has opposed spins, and so is a mixture of spin states, whose own energies usually lie further apart.", "Spin lies in the d shell of Ag. Except in high-spin d⁵ and octahedral d³, the missing orbital term can change its couplings by up to a factor of three, or even their sign."], "structure_in_HSE06": {"in_words": "One Ag lies on a 4-fold site of Si, with 4 C at 2.13 to 2.15 Å.", "atoms_as_element_x_y_z_spin": ["Ag 0.00 0.00 0.00 0.35", "C 0.01 0.00 2.13 0.02", "C -1.73 -1.00 -0.78 0.38", "C 1.74 -0.99 -0.78 0.38", "C 0.01 2.00 -0.78 0.38"]}, "spin_on_all_atoms_by_element": {"HSE06": {"Ag": 0.35, "C": 1.52, "Si": 0.13}, "DD-PBE0": {"Ag": 0.35, "C": 1.5, "Si": 0.15}, "r²SCAN": {"Ag": 0.34, "C": 1.53, "Si": 0.13}, "PBEsol": {"Ag": 0.34, "C": 1.46, "Si": 0.2}, "PBEsol on the mesh": {"Ag": 0.35, "C": 1.44, "Si": 0.21}}, "isotopes": {"¹⁰⁷Ag": {"I": "1/2", "γ/2π_MHz/T": -1.731, "natural_abundance_percent": 51.839, "tests_on_radicals": {"with pure d spin": {"all_electron_a_in_HSE06_MHz": 108, "VASP's_error_percent": {"HSE06": 2}}, "with s-like spin": {"all_electron_a_in_HSE06_MHz": -1759, "VASP's_error_percent": {"HSE06": 1, "r²SCAN": 1, "PBEsol": 0}}, "VASP's_error_in_b_in_HSE06_percent": 1}}, "¹³C": {"I": "1/2", "γ/2π_MHz/T": 10.708, "natural_abundance_percent": 1.07, "tests_on_radicals": {"with s-like spin": {"all_electron_a_in_HSE06_MHz": 288, "VASP's_error_percent": {"HSE06": 1, "r²SCAN": 9, "PBEsol": 5}}, "with pure p spin": {"all_electron_a_in_HSE06_MHz": 83.2, "VASP's_error_percent": {"HSE06": 5, "r²SCAN": 40, "PBEsol": 19}}, "VASP's_error_in_b_in_HSE06_percent": 3}}, "²⁹Si": {"I": "1/2", "γ/2π_MHz/T": -8.465, "natural_abundance_percent": 4.6832, "tests_on_radicals": {"with s-like spin": {"all_electron_a_in_HSE06_MHz": -416, "VASP's_error_percent": {"HSE06": 1, "r²SCAN": -5, "PBEsol": 2}}, "with pure p spin": {"all_electron_a_in_HSE06_MHz": -145, "VASP's_error_percent": {"HSE06": 3, "r²SCAN": -15, "PBEsol": 8}}, "VASP's_error_in_b_in_HSE06_percent": -1}}}, "about_the_shells": "No symmetry was imposed on the runs. The approximate point group has those of the crystal's operations that keep the nearby atoms within 0.07 Å (0.2 Å in a flexible network, if its bonds match), and the main spins and their couplings within 15%, in HSE06 or on a mesh if one was run. Spins and tensors are averaged over it, since the supercell and its k-point often have less symmetry than the defect. Where they split like nuclei by more than that, the group found is too low. A shell is the nuclei of one element that lie about as far from the defect's middle and whose principal values match within about 5% of the largest, by symmetry or by chance. Its values are their mean, and its place, neighbours and axis are those of one of them. Only the defect's own atoms, those with the most spin and the most strongly coupled are given, and none that lies nearly as close to the defect's image in the next cell. The values are for one frozen structure, whose spin can be gathered on fewer atoms than ESR finds. A real centre that hops or tunnels between like distortions shows their average, and one on another of the host's sites may differ.", "approximate_point_group": "C3v", "shells": [{"nucleus": "¹⁰⁷Ag", "count": 1, "role": "the defect's own", "place_Å": "0.00 0.00 0.00", "from_the_nearest_atom_with_the_most_spin_Å": 2.14, "neighbours": "4 C at 2.13 to 2.15 Å", "spin_on_each_atom": {"HSE06": 0.346, "DD-PBE0": 0.349, "r²SCAN": 0.343, "PBEsol": 0.343, "PBEsol on the mesh": 0.35}, "spin_in_its_sphere_in_HSE06": {"s": -0.007, "p": 0.05, "d": 0.208, "f": 0.002}, "isotropic_a_MHz": {"HSE06": 45.6, "DD-PBE0": 37.2, "r²SCAN": 40.1, "PBEsol": 18.1, "PBEsol on the mesh": 17.7}, "core's_part_of_a_in_HSE06_MHz": 5.18, "axial_b_MHz": {"HSE06": 11.1, "DD-PBE0": 10.7, "r²SCAN": 10.5, "PBEsol": 9.97, "PBEsol on the mesh": 9.59}, "principal_values_in_HSE06_MHz": [67.7, 34.5, 34.5], "axis_of_b_in_HSE06": "0.00 0.00 1.00"}, {"nucleus": "¹³C", "count": 3, "role": "the one with the most spin in HSE06", "place_Å": "-1.73 -1.00 -0.78", "neighbours": "3 Si at 1.83 to 1.84 Å and 1 Ag at 2.14 Å", "spin_on_each_atom": {"HSE06": 0.379, "DD-PBE0": 0.362, "r²SCAN": 0.368, "PBEsol": 0.325, "PBEsol on the mesh": 0.319}, "spin_in_its_sphere_in_HSE06": {"s": 0.013, "p": 0.205}, "isotropic_a_MHz": {"HSE06": 23.1, "DD-PBE0": 19.5, "r²SCAN": 31.8, "PBEsol": 14.5, "PBEsol on the mesh": 15.4}, "core's_part_of_a_in_HSE06_MHz": -21.3, "axial_b_MHz": {"HSE06": 17.3, "DD-PBE0": 16.5, "r²SCAN": 17.2, "PBEsol": 14.2, "PBEsol on the mesh": 14.0}, "principal_values_in_HSE06_MHz": [57.6, 7.1, 4.49], "axis_of_b_in_HSE06": "0.84 0.49 0.23"}, {"nucleus": "¹³C", "count": 6, "place_Å": "-4.64 -0.89 -0.67", "from_the_nearest_atom_with_the_most_spin_Å": 2.91, "neighbours": "4 Si at 1.87 to 1.89 Å", "spin_on_each_atom": {"HSE06": 0.038, "DD-PBE0": 0.04, "r²SCAN": 0.041, "PBEsol": 0.043, "PBEsol on the mesh": 0.039}, "spin_in_its_sphere_in_HSE06": {"s": 0.003, "p": 0.023}, "isotropic_a_MHz": {"HSE06": 7.25, "DD-PBE0": 6.97, "r²SCAN": 8.79, "PBEsol": 6.68, "PBEsol on the mesh": 8.41}, "core's_part_of_a_in_HSE06_MHz": -2.26, "axial_b_MHz": {"HSE06": 2.19, "DD-PBE0": 2.24, "r²SCAN": 2.33, "PBEsol": 2.35, "PBEsol on the mesh": 2.01}, "principal_values_in_HSE06_MHz": [11.6, 5.13, 5.0], "axis_of_b_in_HSE06": "0.97 0.20 0.13"}, {"nucleus": "²⁹Si", "count": 3, "place_Å": "-1.55 -0.89 -2.59", "from_the_nearest_atom_with_the_most_spin_Å": 1.83, "neighbours": "4 C at 1.83 to 1.89 Å", "spin_on_each_atom": {"HSE06": 0.001, "DD-PBE0": 0.003, "r²SCAN": 0.001, "PBEsol": 0.005, "PBEsol on the mesh": 0.005}, "spin_in_its_sphere_in_HSE06": {"s": -0.002, "p": -0.005, "d": 0.006}, "isotropic_a_MHz": {"HSE06": 10.0, "DD-PBE0": 8.9, "r²SCAN": 9.62, "PBEsol": 6.93, "PBEsol on the mesh": 6.74}, "axial_b_MHz": {"HSE06": 0.19, "DD-PBE0": 0.17, "r²SCAN": 0.22, "PBEsol": 0.13, "PBEsol on the mesh": 0.11}, "principal_values_in_HSE06_MHz": [10.4, 9.87, 9.77], "axis_of_b_in_HSE06": "-0.48 -0.28 0.83"}, {"nucleus": "²⁹Si", "count": 6, "place_Å": "-3.09 0.00 -0.04", "from_the_nearest_atom_with_the_most_spin_Å": 1.84, "neighbours": "4 C at 1.84 to 1.90 Å", "spin_on_each_atom": {"HSE06": 0.014, "DD-PBE0": 0.016, "r²SCAN": 0.013, "PBEsol": 0.019, "PBEsol on the mesh": 0.02}, "spin_in_its_sphere_in_HSE06": {"s": -0.002, "p": -0.004, "d": 0.01}, "isotropic_a_MHz": {"HSE06": 8.26, "DD-PBE0": 6.91, "r²SCAN": 7.44, "PBEsol": 3.95, "PBEsol on the mesh": 2.4}, "axial_b_MHz": {"HSE06": -0.33, "DD-PBE0": -0.35, "r²SCAN": -0.31, "PBEsol": -0.38, "PBEsol on the mesh": -0.34}, "principal_values_in_HSE06_MHz": [8.7, 8.48, 7.59], "axis_of_b_in_HSE06": "0.66 -0.59 -0.46"}, {"nucleus": "¹³C", "count": 3, "place_Å": "3.10 -1.78 -3.22", "from_the_nearest_atom_with_the_most_spin_Å": 2.91, "neighbours": "4 Si at 1.88 to 1.89 Å", "spin_on_each_atom": {"HSE06": 0.018, "DD-PBE0": 0.019, "r²SCAN": 0.02, "PBEsol": 0.021, "PBEsol on the mesh": 0.023}, "spin_in_its_sphere_in_HSE06": {"s": 0.001, "p": 0.01}, "isotropic_a_MHz": {"HSE06": 3.62, "DD-PBE0": 3.47, "r²SCAN": 4.21, "PBEsol": 3.19, "PBEsol on the mesh": 3.27}, "core's_part_of_a_in_HSE06_MHz": -1.01, "axial_b_MHz": {"HSE06": 1.09, "DD-PBE0": 1.12, "r²SCAN": 1.18, "PBEsol": 1.19, "PBEsol on the mesh": 1.3}, "principal_values_in_HSE06_MHz": [5.8, 2.58, 2.47], "axis_of_b_in_HSE06": "0.71 -0.41 -0.57"}, {"nucleus": "¹³C", "count": 1, "place_Å": "0.01 0.00 2.13", "from_the_nearest_atom_with_the_most_spin_Å": 3.53, "neighbours": "3 Si at 1.80 to 1.81 Å and 1 Ag at 2.13 Å", "spin_on_each_atom": {"HSE06": 0.021, "DD-PBE0": 0.023, "r²SCAN": 0.023, "PBEsol": 0.03, "PBEsol on the mesh": 0.042}, "spin_in_its_sphere_in_HSE06": {"s": -0.001, "p": 0.008}, "isotropic_a_MHz": {"HSE06": -3.77, "DD-PBE0": -3.32, "r²SCAN": -2.19, "PBEsol": -2.29, "PBEsol on the mesh": -1.72}, "core's_part_of_a_in_HSE06_MHz": -0.91, "axial_b_MHz": {"HSE06": -0.75, "DD-PBE0": -0.72, "r²SCAN": -0.76, "PBEsol": -0.66, "PBEsol on the mesh": -0.19}, "principal_values_in_HSE06_MHz": [-5.26, -3.02, -3.02], "axis_of_b_in_HSE06": "0.00 0.00 1.00"}, {"nucleus": "²⁹Si", "count": 3, "place_Å": "-1.52 -0.88 2.52", "from_the_nearest_atom_with_the_most_spin_Å": 3.31, "neighbours": "4 C at 1.81 to 1.90 Å", "spin_on_each_atom": {"HSE06": 0.006, "DD-PBE0": 0.006, "r²SCAN": 0.006, "PBEsol": 0.007, "PBEsol on the mesh": 0.008}, "spin_in_its_sphere_in_HSE06": {"s": 0.001, "p": 0.002, "d": 0.001}, "isotropic_a_MHz": {"HSE06": -4.25, "DD-PBE0": -4.37, "r²SCAN": -4.69, "PBEsol": -4.47, "PBEsol on the mesh": -4.06}, "axial_b_MHz": {"HSE06": -0.47, "DD-PBE0": -0.49, "r²SCAN": -0.48, "PBEsol": -0.53, "PBEsol on the mesh": -0.57}, "principal_values_in_HSE06_MHz": [-5.18, -3.91, -3.67], "axis_of_b_in_HSE06": "0.83 0.48 -0.28"}], "agreement_between_methods": {"about": "Each is against HSE06. The overlap is 1 − Σ|s − s′|/Σ(|s| + |s′|) over all atoms, and is 1 where their spins are the same. The counts and the mean are over the shells above that have a principal value of 5 MHz or more in HSE06, and the mean is of the changes' sizes, in the principal value whose axis lies nearest to that of HSE06's largest.", "DD-PBE0": {"overlap_of_the_atoms'_spins": 0.98, "shells_with_the_same_sign_of_a": "8 of 8", "same_strongest_shell": true, "mean_change_in_the_largest_principal_value_percent": 8}, "r²SCAN": {"overlap_of_the_atoms'_spins": 0.98, "shells_with_the_same_sign_of_a": "8 of 8", "same_strongest_shell": false, "mean_change_in_the_largest_principal_value_percent": 13}, "PBEsol": {"overlap_of_the_atoms'_spins": 0.92, "shells_with_the_same_sign_of_a": "8 of 8", "same_strongest_shell": false, "mean_change_in_the_largest_principal_value_percent": 25}}, "host_crystal": {"space_group": "P6_3mc", "primitive_cell_Å": ["3.0779 0.0000 0.0000", "-1.5390 2.6655 0.0000", "0.0000 0.0000 10.0772"], "supercell_matrix": [[0, 4, 0], [2, -1, -1], [-5, -2, 0]], "nearest_image_Å": 12.3}, "run_times": ["a rough start in PBEsol or PBEsol+U, an HSE06 relaxation, and the couplings in HSE06 and then in the three other methods, and in PBEsol on a mesh, in VASP (160 atoms): 5,463 s on 16 vCPUs (Intel Xeon).", "a rough start in PBEsol or PBEsol+U and an HSE06 relaxation of the other state, in VASP (160 atoms): 4,646 s on 16 vCPUs (Intel Xeon)."]}